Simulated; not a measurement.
{"formula": "KNaNpO3", "space_group": "P2_1/m", "property": "magnetic ordering temperature, exchange couplings and magnons", "method": {"name": "r²SCAN+U (U = 1 eV on Np) fit to collinear orders' energies, with a classical Monte Carlo", "program": "The DFT code and UppASD 6.0.2", "known_error": "Our tests had too few crystals with such spins to give its error."}, "notes": ["These values belong to the calculated collinear order, which may well not be the real one, and another order would have others.", "The couplings are from the energies of collinear orders, with the relaxed crystal held. 15 runs were made, in cells of up to 24 atoms. The k-meshes have 24 to 48 points.", "The Curie–Weiss temperature is much rougher than an ordering temperature, and can have the wrong sign where couplings compete.", "With the same couplings, quantum spins S would have mean-field and Curie–Weiss temperatures (S + 1)/S times as large as these classical ones.", "With a U the couplings and magnons may still be too strong. Classical spins order too low, which can hide that in the temperature.", "The remaining notes are on the crystal's structure and ground state.", "The ground state's moments on neptunium are the spins alone, without the orbital moments that spin–orbit coupling brings. The real moments on neptunium, and their order, may be quite different, or they may vanish.", "r²SCAN+U can choose the wrong magnetic order, or give one to a crystal that really has none."], "caution": "Some of these results are doubtful; see the notes after them.", "structure": {"cell": {"a": 6.603, "b": 3.53, "c": 8.479, "beta": 90.93}, "sites": [["K", "2e", 0.065, 0.25, 0.3248], ["Na", "2e", 0.7305, 0.25, 0.0106], ["Np", "2e", 0.4319, 0.25, 0.6807], ["O", "2e", 0.1725, 0.25, 0.8157], ["O", "2e", 0.4291, 0.25, 0.1862], ["O", "2e", 0.6804, 0.25, 0.4837]], "relaxed_in": "r²SCAN+U (U = 1 eV on Np)", "starting_structure": "a calculated one from the Alexandria database"}, "values": {"curie_temperature_K": null}, "ground_state": {"method": "r²SCAN+U", "program": "dft", "energy_above_hull_meV_per_atom": 69, "magnetic_order": "ferromagnetic", "kind_of_order_is_decided_in_this_method": false}, "notes_on_the_results": {"notes": ["Because of the f moments of Np, none of the figures below is given as a value.", "They are fitted to E = −Σ J e·e over pairs of unit vectors, so a positive J favours parallel spins. There are 6 couplings, out to 7.5 Å, which take in those of longer bonds. Of the couplings, 3 are too small to tell from none, and taken as none. The fit has no separate term for 2 bonds within that reach, the shortest at 6.19 Å, so their couplings are either missing or taken in by others. The model lacks a coupling between spins two steps apart along a row of neighbours, at 7.1 Å, which no order in a merely doubled cell can show. The fit misses the energies by 0.00 meV per spin, where those energies span 4.0 meV per spin. The spins are Np 3.0 μB, by the orders' net moments. Spin–orbit coupling is left out, and the functional describes the f moments of Np badly, so what follows may be far from the truth.", "The chief couplings in meV, each with the first atom's number of such neighbours: Np–Np −0.60 (2 at 3.53 Å), +1.97 (2 at 3.66 Å), +0.01 (2 at 5.75 Å).", "All of one atom's couplings add up to: Np +2.76 meV.", "Cooled in UppASD, the model ends in a spiral or canted state, 0.04 meV per spin below this order. That gain is 2.5% of the cooled state's energy. In that state the Np–Np pairs at 3.53 Å that are parallel in this order have a mean cosine of +0.38, and the Np–Np pairs at 3.66 Å that are parallel in this order have a mean cosine of +0.83.", "In a classical Monte Carlo (UppASD) the cooled state orders at 0.46 K, against 11 K in mean field. That state isn't the collinear order that was calculated. In one direction its order has next to no stiffness, since its layers or chains are hardly coupled or since couplings cancel, and a lone layer or chain of such spins never quite orders. So the Monte Carlo's figure is only an estimate: the temperature at which the order spreads across the finite sample that was simulated, or across one of its layers. Whether and where the real crystal orders would depend on its anisotropy and on quantum fluctuations, which are left out. The Curie–Weiss temperature is +11 K for these classical spins.", "The remaining notes are on the crystal's structure and ground state.", "The magnetic order is undecided, since the lowest states are too close to rank with confidence."]}, "run_times": {"this_property": ["r²SCAN+U single point, 6 runs (spin-polarised): from 1.7 min (12 atoms, 48 k-points) to 5.2 min (24 atoms, 24 k-points) on 4 vCPUs (Intel Xeon), summing to 21 min.", "r²SCAN+U single point, 9 runs (24 atoms, spin-polarised): from 27 s to 67 s (both of those: 30 k-points) on 16 vCPUs (Intel Xeon), summing to 6.4 min.", "UppASD, classical Heisenberg Monte Carlo temperature scan with the model's ground state (2 spins and 6 couplings per cell, supercells of some thousands of spins): 43 s on 16 vCPUs (AMD EPYC).", "Together these used 3.3 vCPU-hours."]}}